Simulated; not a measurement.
{"formula": "Rb2CaPu3O12", "space_group": "P-1", "property": "magnetic ground state among collinear orders", "method": {"name": "r²SCAN+U (U = 1 eV on Pu)", "program": "dft", "known_error": "Our tests don't give its error for the magnetic order of a compound of Np or Pu, and it can choose the wrong order, or give one to a crystal that really has none."}, "notes": ["The moments are spins alone, and a site's is that within a sphere whose radius is about 0.4 of its atom's shortest bond.", "A label such as Pu2 counts that element's sites, in the structure's order.", "The values with spin–orbit coupling rest on a further run, with no atom moved and the spins started along c. All the others leave it out. A small change in an actinide's spin doesn't show that the coupling matters little.", "The moments on plutonium are the spins alone, without the orbital moment, which opposes the spin and is usually as large or larger. The real moments on plutonium, and their order, may be quite different, or they may vanish.", "With spin–orbit coupling a gap in r²SCAN+U is usually too narrow, so it needn't be nearer the real one than the gap without.", "With a U, an order of the f orbitals can distort a crystal far more than it really does."], "caution": "Some of these results are doubtful; see the notes after them.", "values": {"magnetic_order": "ferrimagnetic", "kind_of_order_is_decided_in_this_method": true, "net_moment_μB_per_formula_unit": 2.0, "magnetisation_T": 0.076, "site_moments_μB": {"Pu2": 1.1, "Pu3": -1.05, "Pu1": 1.67, "O5": -0.05, "O1": 0.06, "O3": -0.07, "O4": -0.1, "O6": -0.05, "O2": 0.05}, "with_spin_orbit": {"sizes_of_spin_moments_μB": {"Pu": {"from": 0.97, "to": 1.51}}, "net_spin_moment_μB_per_formula_unit": 1.83}, "without_it_on_the_same_k_points": {"sizes_of_spin_moments_μB": {"Pu": {"from": 1.05, "to": 1.67}}, "net_spin_moment_μB_per_formula_unit": 2.0}, "list_of_orders": [{"order": "the ground state's order (spins opposed in all of the Pu1–Pu3 pairs at 3.87 Å, none of the Pu1–Pu2 pairs at 3.90 Å, all of the Pu2–Pu3 pairs at 3.93 Å and none of the Pu1–Pu2 pairs at 6.09 Å)", "energy_meV_per_magnetic_atom": -1.4}, {"order": "spins opposed in none of the Pu1–Pu3 pairs at 3.87 Å, none of the Pu1–Pu2 pairs at 3.90 Å, none of the Pu2–Pu3 pairs at 3.93 Å and all of the Pu1–Pu2 pairs at 6.09 Å", "energy_meV_per_magnetic_atom": -0.1}, {"order": "parallel spins", "energy_meV_per_magnetic_atom": 0}]}, "structure": {"cell": {"a": 6.913, "b": 7.525, "c": 7.735, "alpha": 118.64, "beta": 91.46, "gamma": 114.86}, "sites": [["Rb", "2i", 0.4032, 0.2902, 0.625], ["Ca", "1a", 0, 0, 0], ["Pu", "1c", 0, 0.5, 0], ["Pu", "1d", 0.5, 0, 0], ["Pu", "1g", 0, 0.5, 0.5], ["O", "2i", 0.0862, 0.6567, 0.3544], ["O", "2i", 0.1007, 0.2987, 0.337], ["O", "2i", 0.2073, 0.8592, 0.0889], ["O", "2i", 0.2278, 0.4471, 0.0001], ["O", "2i", 0.3463, 0.7144, 0.7095], ["O", "2i", 0.3631, 0.1334, 0.9393]], "relaxed_in": "r²SCAN+U (U = 1 eV on Pu)", "starting_structure": "a calculated one from the Alexandria database"}, "ground_state": {"method": "r²SCAN+U", "program": "dft", "energy_above_hull_meV_per_atom": 38}, "notes_on_the_results": {"notes": ["By their coarse meshes of k-points, the list's energies can be several meV off.", "The crystal's relaxation moved far from the starting structure.", "The crystal's relaxation began in space group R-3m with 18 atoms in the primitive cell, and didn't keep that symmetry.", "Spins are opposed in all of the Pu1–Pu3 pairs at 3.87 Å and in none of the Pu1–Pu2 pairs at 3.90 Å.", "This is the lowest state found from 32 collinear starts. The list's distances and energies, per Pu, are from rougher runs with fewer k-points, on one structure close to the final one. With the two compared states relaxed and with the full k-points, this state lies 2.9 meV per Pu below parallel spins. The list leaves out further states, from +0.1 up.", "The electrons with a U may settle in several states, and this is the lowest that a search found in this cell. The orbitals with a U have less symmetry than the starting structure, and the atoms were free to follow."]}}